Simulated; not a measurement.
{"formula": "Y2PtAuIn4", "space_group": "Amm2", "property": "relaxed structure and formation energy", "method": {"name": "r²SCAN", "program": "dft", "known_error": "On alloys and other crystals with few anions or none in our tests, it missed measured formation enthalpies by 0.05 eV per atom and volumes by 1.5% on average. Its competing phases and elements may have used any of our builds. Put on one zero, their energies agreed within 0.13 meV per atom in nine of ten, but about one magnetic run in fifty ended in another state."}, "notes": ["A learned potential took the relaxation's first steps, and DFT finished it. No distortion of lower symmetry was looked for, except any that an order of spins or orbitals brings, so the crystal may be unstable against one.", "The values with spin–orbit coupling rest on a further run, with no atom moved. All the others leave it out.", "The hull is built from a list of measured and predicted phases of these elements, in the same method. Most of those were relaxed by a learned potential and then loosely by DFT, which in a few left the potential's cell as it was.", "In our tests the cohesive energies of 22 transition metals missed by 0.4 eV per atom on average, and a compound carries its elements' errors in proportion.", "The states at the Fermi level are averaged over about 0.1 eV.", "A label such as Y1 counts that element's sites, in the structure's order.", "The formation energy is relative to hcp Y (ferromagnetic in r²SCAN, unlike the real metal; the moments lower that metal by about 40 meV per Y atom), fcc Pt, fcc Au and tetragonal In.", "Our list of phases has no other structure of this formula, so none was compared."], "values": {"formation_energy_eV_per_atom": -0.77, "energy_above_hull_meV_per_atom": 23, "cohesive_energy_eV_per_atom": 4.14, "band_gap_eV": 0.0, "states_at_fermi_level_per_eV_per_atom": 0.25, "unenhanced_sommerfeld_coefficient_mJ_per_K2_per_mol_of_atoms": 0.6, "density_g_per_cm3": 9.57, "volume_Å3_per_atom": 22.32, "magnetic_order": "none", "formation_energy_with_spin_orbit_eV_per_atom": -0.776, "band_gap_with_spin_orbit_eV": 0.0, "states_at_fermi_level_with_spin_orbit_per_eV_per_atom": 0.25, "dimensions_of_bonding": 3, "is_polar": true, "nearest_neighbours_Å": {"Pt–In": 2.76, "Au–In": 2.8, "Y–Pt": 3.03, "Y–Au": 3.06}, "neighbours": {"Y1": "3 Pt (1 at 3.03 and 2 at 3.22 Å) and 10 In (4 at 3.21, 2 at 3.42 and 4 at 3.50 Å)", "Y2": "3 Au (1 at 3.06 and 2 at 3.21 Å) and 10 In (4 at 3.24, 2 at 3.43 and 4 at 3.53 Å)", "Pt": "6 In (2 at 2.76 and 4 at 2.81 Å) and 3 Y (1 at 3.03 and 2 at 3.22 Å)", "Au": "6 In (2 at 2.80 and 4 at 2.84 Å) and 3 Y (1 at 3.06 and 2 at 3.21 Å)", "In1": "1 Au at 2.80 Å, 2 Pt at 2.81 Å, 4 In (1 at 2.93, 1 at 2.94 and 2 at 3.43 Å) and 5 Y (2 at 3.24, 1 at 3.42 and 2 at 3.50 Å)", "In2": "1 Pt at 2.76 Å, 2 Au at 2.84 Å, 4 In (1 at 2.94, 1 at 3.03 and 2 at 3.43 Å) and 5 Y (2 at 3.21, 1 at 3.43 and 2 at 3.53 Å)"}, "lowest_mixture_of_other_formulas": [{"formula": "Y3PtAu2In3", "space_group": "P-62m", "share_of_atoms": 0.562, "formation_energy_eV_per_atom": -0.965, "structure_is_from": "OQMD"}, {"formula": "YPt2In7", "space_group": "I4/mmm", "share_of_atoms": 0.312, "formation_energy_eV_per_atom": -0.588, "structure_is_by_analogy": true}, {"formula": "YIn3", "space_group": "Pm-3m", "share_of_atoms": 0.125, "formation_energy_eV_per_atom": -0.528, "structure_is_from": "the Materials Project"}], "energy_above_that_mixture_meV_per_atom": 23}, "structure": {"cell": {"a": 7.411, "b": 4.524, "c": 10.651}, "sites": [["Y", "2a", 0, 0, 0], ["Y", "2b", 0.5, 0, 0.1534], ["Pt", "2a", 0, 0, 0.2847], ["Au", "2b", 0.5, 0, 0.8665], ["In", "4c", 0.1976, 0, 0.7095], ["In", "4c", 0.2953, 0, 0.4419]], "relaxed_in": "r²SCAN", "before_relaxation": {"source": "a calculated one from the Open Quantum Materials Database", "space_group": "Amm2", "cell": {"a": 7.287, "b": 4.6, "c": 10.71}, "sites": [["Y", "2a", 0, 0, 0], ["Y", "2b", 0.5, 0, 0.1582], ["Pt", "2a", 0, 0, 0.2805], ["Au", "2b", 0.5, 0, 0.8739], ["In", "4c", 0.2, 0, 0.7099], ["In", "4c", 0.2928, 0, 0.4443]]}}, "notes_on_the_results": {"notes": ["No lower state came from starting with parallel spins."]}, "run_times": {"relaxation_and_ground_state": ["The learned potential PET-MAD, first guess at the structure, which DFT may not use (8 atoms): 17 s on 4 vCPUs (AMD EPYC).", "r²SCAN single point, 5 runs (8 atoms): from 12 s (192 k-points, light settings) to 32 s (540 k-points) on 4 vCPUs (AMD EPYC), summing to 1.8 min.", "r²SCAN relaxation, 2 runs (8 atoms): 14 s (240 k-points, 6 steps) and 19 s (540 k-points, 5 steps) on 16 vCPUs (AMD EPYC).", "r²SCAN single point with band energies (8 atoms, 240 k-points, bands at 244 k-points): 16 s on 16 vCPUs (AMD EPYC).", "r²SCAN single point with density of states (8 atoms, 108 k-points, 864-point k-mesh for the density of states): 45 s on 4 vCPUs (Intel Xeon).", "r²SCAN+SOC single point with density of states (8 atoms, 108 k-points, 864-point k-mesh for the density of states): 32 s on 16 vCPUs (AMD EPYC).", "Together these used 33 vCPU-minutes."]}}